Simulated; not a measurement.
{"formula": "AgCuS2", "space_group": "Pmmm", "property": "Bader charges", "method": {"name": "r²SCAN, with Bader's analysis of the density", "program": "our DFT code", "known_error": "In our tests on over 100 crystals, our DFT code's and VASP's mean charges of an element differed by 0.01 e in the median, and by about 0.3 e at most, in perchlorates, where our DFT code's match a calculation with all the electrons."}, "notes": ["A Bader charge is not an oxidation state: in a salt it's usually smaller, and in an alloy it also counts how the atoms share the space.", "Our own script averages the atoms' charges, and gives any maximum of the density on a bond between two like atoms of a non-metal or metalloid to those atoms.", "Electrons between the atoms, as in an electride, count as an atom's unless the density has a maximum there."], "structure": {"cell": {"a": 3.386, "b": 3.807, "c": 6.262}, "sites": [["Ag", "1a", 0, 0, 0], ["Cu", "1h", 0.5, 0.5, 0.5], ["S", "2r", 0, 0.5, 0.264]], "relaxed_in": "r²SCAN", "starting_structure": "a calculated one from the Alexandria database"}, "values": {"mean_charges_e": {"Ag": 0.49, "Cu": 0.66, "S": -0.58}, "mean_basin_volumes_Å3": {"Ag": 20.3, "Cu": 14.6, "S": 22.9}}, "ground_state": {"method": "r²SCAN", "program": "our DFT code", "energy_above_hull_meV_per_atom": 66, "magnetic_order": "none"}, "run_times": {"this_property": ["Our DFT code, r²SCAN single point with Bader charges (4 atoms, 2,640 k-points): 29 s on 4 vCPUs (AMD EPYC)."]}}